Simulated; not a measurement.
{"formula": "TiWB3", "space_group": "Cmcm", "property": "Bader charges", "method": {"name": "r²SCAN, with Bader's analysis of the density", "program": "our DFT code", "known_error": "In our tests on over 100 crystals, our DFT code's and VASP's mean charges of an element differed by 0.01 e in the median, and by about 0.3 e at most, in perchlorates, where our DFT code's match a calculation with all the electrons."}, "notes": ["Sites are numbered by element in the order of the structure's list, and are given only where an element's atoms differ by 0.05 e or more.", "A Bader charge is not an oxidation state: in a salt it's usually smaller, and in an alloy it also counts how the atoms share the space.", "Our own script averages the atoms' charges, and gives any maximum of the density on a bond between two like atoms of a non-metal or metalloid to those atoms.", "Electrons between the atoms, as in an electride, count as an atom's unless the density has a maximum there.", "The values leave out spin–orbit coupling."], "values": {"mean_charges_e": {"Ti": 1.53, "W": 0.77, "B": -0.77}, "charges_of_unlike_sites_e": {"B1": -0.76, "B2": -0.73, "B3": -0.82}, "mean_basin_volumes_Å3": {"Ti": 8.2, "W": 13.0, "B": 8.3}}, "structure": {"cell": {"a": 3.191, "b": 18.928, "c": 3.055}, "sites": [["Ti", "4c", 0, 0.0701, 0.25], ["W", "4c", 0, 0.7959, 0.25], ["B", "4c", 0, 0.3849, 0.25], ["B", "4c", 0, 0.4773, 0.25], ["B", "4c", 0, 0.6649, 0.25]], "relaxed_in": "r²SCAN", "starting_structure": "a calculated one, made by putting other elements into a structure from the Materials Project or the Crystallography Open Database and relaxing it with the learned potential PET-OMat"}, "ground_state": {"method": "r²SCAN", "program": "our DFT code", "energy_above_hull_meV_per_atom": 2, "magnetic_order": "none"}, "run_times": {"this_property": ["Our DFT code, r²SCAN single point with Bader charges (10 atoms, 960 k-points): 31 s on 4 vCPUs (AMD EPYC)."]}}